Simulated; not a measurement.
{"formula": "FeRuSi2", "space_group": "P4/mmm", "property": "relaxed structure and formation energy", "method": {"name": "r²SCAN", "program": "dft", "known_error": "On magnetic metals in our tests, it missed measured formation enthalpies by 0.08 eV per atom and volumes by 2% on average. Its competing phases and elements may have used any of our builds. Put on one zero, their energies agreed within 0.13 meV per atom in nine of ten, but about one magnetic run in fifty ended in another state."}, "notes": ["A learned potential took the relaxation's first steps, and DFT finished it. No distortion of lower symmetry was looked for, except any that an order of spins or orbitals brings, so the crystal may be unstable against one.", "The hull is built from a list of measured and predicted phases of these elements, in the same method. Most of those were relaxed by a learned potential and then loosely by DFT, which in a few left the potential's cell as it was.", "In our tests the cohesive energies of 22 transition metals missed by 0.4 eV per atom on average, and a compound carries its elements' errors in proportion.", "The states at the Fermi level are averaged over about 0.1 eV.", "The formation energy is relative to ferromagnetic bcc Fe, hcp Ru and diamond Si.", "r²SCAN puts the magnetic metals Cr, Fe and Co too low in energy beside many of their compounds, so one that has been made can seem unstable, most of all where that element is among its competing phases. In our tests, the formation energies of CoSb, Co₂P, Zr₂Co, HfCo₂, FeGe, FeSi and Cr₃Si lay about 0.1 to 0.2 eV per atom above measured ones, but those of Pt's alloys with Cr or Fe (CrPt₃, FePt, FePt₃ and Fe₃Pt) lay about as far below.", "r²SCAN can give a metal moments that are too large, or that the real one lacks, and can choose the wrong order."], "caution": "Some of these results are doubtful; see the notes after them.", "values": {"formation_energy_eV_per_atom": -0.418, "energy_above_hull_meV_per_atom": 60, "cohesive_energy_eV_per_atom": 5.49, "band_gap_eV": 0.0, "states_at_fermi_level_per_eV_per_atom": 0.18, "unenhanced_sommerfeld_coefficient_mJ_per_K2_per_mol_of_atoms": 0.43, "density_g_per_cm3": 7.79, "volume_Å3_per_atom": 11.36, "magnetic_order": "antiferromagnetic", "kind_of_order_is_decided_in_this_method": true, "net_moment_μB_per_formula_unit": 0.0, "dimensions_of_bonding": 3, "is_polar": false, "nearest_neighbours_Å": {"Fe–Si": 2.41, "Ru–Si": 2.5}, "neighbours": {"Fe": "8 Si at 2.41 Å, 2 Ru at 2.82 Å and 4 Fe at 2.84 Å", "Ru": "8 Si at 2.50 Å, 2 Fe at 2.82 Å and 4 Ru at 2.84 Å", "Si": "4 Fe at 2.41 Å, 4 Ru at 2.50 Å and 5 Si (1 at 2.65 and 4 at 2.84 Å)"}, "lowest_mixture_of_other_formulas": [{"formula": "Ru2Si3", "space_group": "Pbcn", "share_of_atoms": 0.625, "formation_energy_eV_per_atom": -0.623, "structure_is_from": "the Materials Project"}, {"formula": "Fe3Si", "space_group": "Pm-3n", "share_of_atoms": 0.25, "formation_energy_eV_per_atom": -0.217, "structure_is_from": "our own calculations"}, {"formula": "FeSi", "space_group": "P2_13", "share_of_atoms": 0.125, "formation_energy_eV_per_atom": -0.276, "structure_is_from": "the Materials Project"}], "energy_above_that_mixture_meV_per_atom": 60}, "structure": {"cell": {"a": 2.839, "c": 5.633}, "sites": [["Fe", "1a", 0, 0, 0], ["Ru", "1b", 0, 0, 0.5], ["Si", "2h", 0.5, 0.5, 0.2353]], "relaxed_in": "r²SCAN", "before_relaxation": {"source": "a calculated one from the Alexandria database", "space_group": "P4/mmm", "cell": {"a": 2.865, "c": 5.69}, "sites": [["Fe", "1a", 0, 0, 0], ["Ru", "1b", 0, 0, 0.5], ["Si", "2h", 0.5, 0.5, 0.2366]]}}, "notes_on_the_results": {"notes": ["The Fe₃Si in the mixture lies 15 meV per atom below a measured form, which is in space group Fm-3m (COD 9015475).", "Another structure of this formula, one built by analogy in space group Fm-3m, lies 27 meV per atom above the crystal.", "In its magnetic order, a distortion strains the crystal by up to 0.5%, which is averaged out in the structure that is given.", "Its electrons could fill whole bands, but these overlap the next by at least 0.70 eV."]}, "run_times": {"relaxation_and_ground_state": ["The learned potential PET-OMat, first guess at the structure, which DFT may not use (4 atoms): 8 s on 4 vCPUs (AMD EPYC).", "r²SCAN single point, 18 runs: from 5 s (4 atoms, 1,024 k-points, light settings) to 21 s (8 atoms, 500 k-points, spin-polarised, light settings) on 4 vCPUs (AMD EPYC), summing to 3.8 min.", "r²SCAN single point, 4 runs (spin-polarised): from 10 s (8 atoms, 980 k-points) to 22 s (16 atoms, 256 k-points, light settings) on 16 vCPUs (AMD EPYC), summing to 66 s.", "r²SCAN relaxation, 2 runs (4 atoms, 810 k-points, spin-polarised, 5 steps): 18 s each on 4 vCPUs (AMD EPYC).", "r²SCAN relaxation, 6 runs: from 9 s (4 atoms, 4,624 k-points, 5 steps) to 36 s (8 atoms, 392 k-points, spin-polarised, 19 steps) on 16 vCPUs, summing to 1.9 min.", "r²SCAN single point with band energies, 5 runs (8 atoms, 980 k-points, spin-polarised): from 9 s (bands at 15 k-points) to 17 s (bands at 628 k-points) on 16 vCPUs (AMD EPYC), summing to 74 s.", "Together these used 87 vCPU-minutes."]}}